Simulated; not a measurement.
{"formula": "Rb2LiVO4", "space_group": "Cmc2_1", "property": "Bader charges", "method": {"name": "r²SCAN, with Bader's analysis of the density", "program": "our DFT code", "known_error": "In our tests on over 100 crystals, our DFT code's and VASP's mean charges of an element differed by 0.01 e in the median, and by about 0.3 e at most, in perchlorates, where our DFT code's match a calculation with all the electrons."}, "notes": ["A Bader charge is not an oxidation state: in a salt it's usually smaller, and in an alloy it also counts how the atoms share the space.", "Our own script averages the atoms' charges, and gives any maximum of the density on a bond between two like atoms of a non-metal or metalloid to those atoms.", "The remaining notes are on the crystal's structure and ground state.", "In a chromate or an alkali metal's vanadate, the gap in r²SCAN can be too wide, as four were by 15 to 23% in our tests."], "structure": {"cell": {"a": 5.859, "b": 11.684, "c": 7.878}, "sites": [["Rb", "4a", 0, 0.062, 0], ["Rb", "4a", 0, 0.3952, 0.1402], ["Li", "4a", 0, 0.2012, 0.4188], ["V", "4a", 0, 0.3091, 0.7008], ["O", "4a", 0, 0.1638, 0.6674], ["O", "4a", 0, 0.3656, 0.5002], ["O", "8b", 0.2385, 0.3535, 0.8074]], "relaxed_in": "r²SCAN", "starting_structure": "a measured one from the Crystallography Open Database"}, "values": {"mean_charges_e": {"Rb": 0.86, "Li": 0.89, "V": 2.2, "O": -1.21}, "mean_basin_volumes_Å3": {"Rb": 25.7, "Li": 3.0, "V": 7.5, "O": 18.2}}, "ground_state": {"method": "r²SCAN", "program": "our DFT code", "energy_above_hull_meV_per_atom": 0, "magnetic_order": "none"}, "run_times": {"this_property": ["Our DFT code, r²SCAN single point with Bader charges (16 atoms, 160 k-points): 31 s on 4 vCPUs (AMD EPYC)."]}}